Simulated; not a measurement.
{"formula": "VMoC", "space_group": "P3m1", "property": "surface energy and work function", "of": {"face": "(0 1 -1 1)", "terminations": ["Mo, with C at 0.14 Å beneath it as cut", "V, with C at 0.22 Å beneath it as cut"]}, "method": {"name": "r²SCAN on a slab", "program": "dft", "known_error": "In our r²SCAN tests, work functions were 0.2 eV too low on average and up to 0.7 (37 faces of 16 crystals), and five elements' mean surface energies within 21% of measurement; compounds' are untested."}, "notes": ["The surface stress is rough: in our test on one face of a metal, it went from 0.8 to 1.9 N/m with the mesh and the thickness.", "The slab's two sides differ, so its energy and stress are their means, and any pair of numbers is in the order of the terminations.", "The slab is bare and stoichiometric. A learned potential (PET-OMat) chose its cut and starting positions, from which r²SCAN relaxed it, with its middle held. A reconstruction may have been missed, and no other thickness was tried."], "structure": {"cell": {"a": 2.97, "c": 4.562}, "sites": [["V", "1a", 0, 0, 0], ["Mo", "1b", "1/3", "2/3", 0.4963], ["C", "1c", "2/3", "1/3", 0.766]], "relaxed_in": "r²SCAN", "starting_structure": "a calculated one from the Alexandria database", "slab": {"atoms": 21, "thickness_A": 15.7, "surface_cell": {"a": 2.97, "b": 5.44, "gamma": 105.8}}}, "values": {"mean_surface_energy_J_per_m2": 2.36, "work_function_eV": [4.59, 4.41], "mean_tensile_surface_stress_averaged_over_directions_N_per_m": 1.9, "outer_atoms_move_out_from_slab_middle_A": [{"Mo": -0.25}, {"V": -0.25}]}, "ground_state": {"method": "r²SCAN", "program": "dft", "energy_above_hull_meV_per_atom": 72, "magnetic_order": "none"}, "notes_on_the_results": {"notes": ["The cut breaks 19.3 V–Mo (2.84 to 2.87 Å), 12.9 Mo–Mo (2.97 Å), 12.9 V–V (2.97 Å), 6.4 Mo–C (2.11 Å) and 6.4 V–C (2.02 Å) bonds per nm², for the two new faces together."]}, "run_times": {"this_property": ["The learned potential PET-OMat, first guess at the structure, which DFT may not use (3 atoms): 7 s on 4 vCPUs (Intel Xeon).", "The learned potential PET-OMat, screening and relaxations of candidate slabs, 3 runs (at most 112 atoms): from 27 s (1 face) to 1.8 min (12 faces) on 16 vCPUs (AMD EPYC), summing to 2.8 min.", "r²SCAN relaxation in a fixed cell, 2 runs (cell with vacuum): 27 s (18 atoms, 104 k-points, 5 steps) and 48 s (21 atoms, 91 k-points, 6 steps) on 16 vCPUs (AMD EPYC).", "r²SCAN relaxation in a fixed cell (9 atoms, 169 k-points, cell with vacuum, 4 steps): 25 s on 4 vCPUs (AMD EPYC).", "r²SCAN single point, 2 runs (cell with vacuum): 24 s (18 atoms, 228 k-points) and 40 s (21 atoms, 190 k-points) on 16 vCPUs (AMD EPYC).", "r²SCAN single point, 4 runs: from 15 s (9 atoms, 361 k-points, cell with vacuum) to 75 s (3 atoms, 5,928 k-points) on 4 vCPUs (AMD EPYC), summing to 2.9 min.", "Together these used 96 vCPU-minutes.", "These runs were for 3 cuts of its faces together."]}}